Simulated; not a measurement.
{"formula": "Sr2TiO4", "space_group": "I4/mmm", "property": "point defect", "of": {"defect": "F on O's site", "site": ["O", "4e", 0, 0, 0.1579]}, "method": {"name": "HSE06 supercell at one k-point, with the atoms held where r²SCAN left them after a search in PBEsol, and corrected for its size", "program": "VASP 6.6.1, with our DFT code for the band gap and the permittivities, and pydefect 0.10.1 for the correction", "known_error": "Twenty donors' levels were 0.13 eV from measured ones on average, but the eight deeper than 0.1 eV were 0.3 off and the worst 1.2."}, "notes": ["Only the nearest neighbours are listed, so longer bonds may be left out.", "A shallow level's depth isn't the hybrid's own, since the model takes its mass and permittivity from the study in r²SCAN. In such a compound of Ti, HSE06's gap may be too wide as well as too narrow, and the levels' depths err with it.", "The remaining notes are on the crystal's structure and ground state.", "The gap in r²SCAN is typically 20 to 30% too narrow, by our tests."], "caution": "Some of these results are doubtful; see the notes after them.", "values": {"host_band_gap_eV": 3.52, "stable_charges": [1, 0], "transition_levels": [{"charges": "+1/0", "above_valence_band_eV": 3.52, "below_conduction_band_eV": 0.0, "kind": "shallow donor"}]}, "structure": {"cell": {"a": 3.889, "c": 12.584}, "sites": [["Sr", "4e", 0, 0, 0.3547], ["Ti", "2a", 0, 0, 0], ["O", "4c", 0, 0.5, 0], ["O", "4e", 0, 0, 0.1579]], "relaxed_in": "r²SCAN", "starting_structure": "a measured one from the Crystallography Open Database"}, "ground_state": {"method": "r²SCAN", "program": "our DFT code", "energy_above_hull_meV_per_atom": 0, "magnetic_order": "none"}, "notes_on_the_results": {"notes": ["Charges from +1 to −1 were calculated, in a supercell of 63 atoms whose images lie 10.4 Å apart. There, at one mean-value k-point, away from Γ, VASP relaxed eight defect structures with PBEsol, and then, with r²SCAN, the best at each charge that the defect held. A relaxation stops, often at its first step in the second functional, once it is predicted to gain under 4 meV more in the first or 8 meV in the second, and that gain is counted. One that runs out of steps may have up to 50 meV left. The size correction (after Kumagai and Oba) uses a static permittivity of 19 to 80 by axis. Of two sites it is on the one that is lowest at a charge of +1, by 0.69 eV in PBEsol. Its other charges were started only there, and on another site its levels may differ.", "VASP then ran HSE06 on two of the defect's structures and on the perfect cell, with the atoms held. Those are the states that were stable in r²SCAN or might become so, and the hybrid hasn't tested any other charge. The valence-band top is the perfect cell's highest level, moved by r²SCAN's step from its k-point to the true top, and the gap of 3.5 eV is HSE06's by our DFT code.", "As the Fermi level rises through the gap, the defect's charge goes from +1 to 0. (+1/0) is shallow: no deeper state of its electron was found, and a hydrogen-like model with a calculated band mass of 0.66 free-electron masses binds it by under 0.01 eV. No negative state was found to be stable in the gap.", "Counting from the valence-band top, the study from r²SCAN's energies, in the same gap, has (+1/0) shallow, under 0.01 eV from the conduction-band bottom by a hydrogen-like model.", "At a charge of +1, it has 1 Ti at 2.38 Å, 5 Sr at 2.41 to 2.82 Å and 4 O at 2.82 to 2.86 Å, where O had 1 Ti at 1.99 Å, 5 Sr at 2.48 to 2.75 Å and 4 O at 2.78 Å.", "In HSE06 some of the charge is in a band at a charge of 0, so that state is left out.", "At a charge of −1 the extra electrons spread widely from each of the search's usual starting structures that settled in PBEsol, whose conduction band lies too low. So three distorted starting structures were relaxed again at a k-point where that band lies 0.35 eV higher. None gave a settled structure with those electrons localised in the gap. A DX centre isn't ruled out.", "These further numbers aren't settled. A state at a charge of 0 isn't counted, since some of the charge is in a band. If it is counted, then by HSE06's own states, at +1 and 0, (+1/0) lies 0.19 eV inside the conduction band. The energy of so spread an electron depends on the cell. At its one k-point, the perfect crystal's lowest empty level lies 0.42 eV above the conduction-band bottom, and the electron gains up to 0.15 eV by exchange with itself.", "The remaining notes are on the crystal's structure and ground state.", "Learned potentials relaxed some other structures of this formula and put them higher, and DFT didn't calculate them, so one may still be lower."]}, "run_times": {"this_property": ["Our DFT code, r²SCAN single point (7 atoms, 100 k-points): 4 s on 4 vCPUs (Intel Xeon 6975P-C).", "Our DFT code, HSE06 single point with band energies (7 atoms, 147 k-points, bands at 4 k-points): 29 s on 16 vCPUs (AMD EPYC).", "Our DFT code, r²SCAN single point with band energies (7 atoms, 243 k-points, bands at 4 k-points): 5 s on 4 vCPUs (AMD EPYC).", "Our DFT code, r²SCAN DFPT Γ-point phonons, permittivity and Born charges with their ground state (7 atoms, 147 k-points, further k-points of its own for the field's response): 22 s on 4 vCPUs (Intel Xeon 6975P-C).", "pydefect, finite-size charge corrections, 9 runs: 2 to 3 s each on 4 vCPUs (AMD EPYC), summing to 21 s.", "Its runs, timed or not, include those on the perfect crystal, and the semilocal search for the defect's structures."]}}